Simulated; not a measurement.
{"formula": "Y3PdAl3", "space_group": "C2/m", "property": "magnetic ground state among collinear orders", "method": {"name": "r²SCAN", "program": "dft", "known_error": "On metals with no moment on V to Ni or in an f shell in our tests, it told rightly whether a magnet has a net moment or is an antiferromagnet in 4 of 7, gave moments to 7 of 18 that have no magnetic order, and made weak magnets' moments several times too large. Its competing phases and elements may have used any of our builds. Put on one zero, their energies agreed within 0.13 meV per atom in nine of ten, but about one magnetic run in fifty ended in another state."}, "notes": ["The moments are spins alone, and a site's is that within a sphere whose radius is about 0.4 of its atom's shortest bond.", "A label such as Y2 counts that element's sites, in the structure's order.", "The polarisation is averaged over about 0.1 eV."], "caution": "Some of these results are doubtful; see the notes after them.", "structure": {"cell": {"a": 10.956, "b": 4.415, "c": 14.304, "beta": 110.43}, "sites": [["Y", "4i", 0.0226, 0, 0.3804], ["Y", "4i", 0.1029, 0, 0.9211], ["Y", "4i", 0.2433, 0, 0.2303], ["Pd", "4i", 0.2524, 0, 0.5934], ["Al", "4i", 0.3608, 0, 0.4606], ["Al", "4i", 0.3918, 0, 0.9225], ["Al", "4i", 0.4559, 0, 0.7598]], "relaxed_in": "r²SCAN", "starting_structure": "a calculated one from the Alexandria database"}, "values": {"magnetic_order": "ferromagnetic", "kind_of_order_is_decided_in_this_method": false, "net_moment_μB_per_formula_unit": 0.65, "magnetisation_T": 0.047, "site_moments_μB": {"Y2": 0.13, "Y3": 0.08}, "spin_polarisation_at_fermi_level_percent": 18, "list_of_orders": [{"order": "parallel spins", "energy_meV_per_magnetic_atom": 0}, {"order": "no moments", "energy_meV_per_magnetic_atom": 10.8}]}, "ground_state": {"method": "r²SCAN", "program": "dft", "energy_above_hull_meV_per_atom": 35}, "notes_on_the_results": {"notes": ["By their coarse meshes of k-points, the list's energies can be several meV off.", "The magnetic order is undecided, since the lowest states are too close to rank with confidence. One of them has no moments, and the values are for another. DFT often gives a metal weak moments that the real one lacks, so this one's may not be real.", "This is the lowest state found from seven collinear starts. The list's distances and energies, per magnetic atom, are from rougher runs with fewer k-points, on the structure relaxed from parallel spins. With the two compared states relaxed and with the full k-points, the best other state lies 2.0 meV per magnetic atom higher. The atoms that count as magnetic here are 2/3 of the Y."]}}